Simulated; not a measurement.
{"material": "amorphous Al₆₆Na₃₄ oxide", "family": "silicate glasses and oxynitrides", "design": {"base": "Al", "second": "Na", "second_percent": 34, "third": null, "third_percent": 0, "fourth": null, "fourth_percent": 0, "nitrogen": 0}, "nominal_atomic_percent": {"Al": 30.56, "Na": 15.74, "O": 53.7}, "method": "One cell of this glass, which learned potentials quenched from the melt and DFT then relaxed. One cell's values scatter about the glass's. Springs kept the hot anions from pairing. So fast a quench leaves more disorder than a real glass has, and the composition may really crystallise or unmix. VASP then calculated the cells in r²SCAN+rVV10 at one k-point, without spin. A cell counts as relaxed if no force is over 0.15 eV/Å. A learned potential proposes how the ions follow a strain or a field, and directions in which it slides are pinned. That can leave one cell's modulus a fifth too high. The moduli are Voigt's averages, an upper bound. Neighbours are counted within 1.32 times the cation's usual distance to its three nearest anions, and their means are over the cations. The mean bond length averages each kind of bond's median. The formation energy is from the elements' crystals and molecules, whose runs had their own cutoff and k-meshes, with no correction. The electrons' responses are plain r²SCAN's. The spectrum is of independent electrons on a finer mesh, with the empty bands raised by HSE06's shift. Tauc's line is fitted where α is 30,000 to 200,000 per cm, and no gap is given where it ends well below the cells' lowest transitions. The index is at 633 nm, from ε∞ in a finite field, with that spectrum's dispersion.", "check_against_measurements": {"summary": "Against measurements on dense films and bulk glasses of oxides and oxynitrides, this method's mean error, and its root-mean-square error in a change, were: density 1% low and 5% (45 cases); Young's modulus 18% low and 21% (29 cases); index 1% high and 3% (34 cases); dielectric constant κ 3% low and 37% (76 cases); Tauc gap 13% low and 23% (31 cases, and 1 with no value). Over amorphous materials of all sorts, they were 1% high and 2% for 50 bond lengths, and 1% high and 13% for 53 coordination numbers. No formation energy or thermal conductivity was compared.", "properties": {"density": {"bar": "met", "least_change_taken_as_resolved": "12%"}, "Young's modulus": {"bar": "missed, with an error in a change of 21% (23% among films), against a bar of 11% and 64% for predicting no change", "least_change_taken_as_resolved": "26%"}, "refractive index": {"bar": "missed, with an error in a change of 4.1% among films, against a bar of 3.5% and 19% for predicting no change", "least_change_taken_as_resolved": "7%"}, "dielectric constant κ": {"bar": "missed, with an error in a change of 37% (45% among films), against a bar of 15% and 90% for predicting no change", "least_change_taken_as_resolved": "45%"}, "Tauc gap": {"bar": "missed, with an error in a change of 23%, against a bar of 9% and 39% for predicting no change", "least_change_taken_as_resolved": "26%"}, "mean bond length": {"bar": "missed, with an error in a change of 2.7% among films, against a bar of 2% and 22% for predicting no change", "least_change_taken_as_resolved": "4%"}, "mean coordination number": {"bar": "missed, with an error in a change of 13% (15% among films), against a bar of 10% and 69% for predicting no change", "least_change_taken_as_resolved": "17%"}}}, "atoms_in_the_cell": {"Al": 30, "Na": 16, "O": 53}, "density_g_per_cm3": 2.663, "youngs_modulus_gpa": 95.966, "mean_coordination": 4.5, "mean_bond_length_angstrom": 2.018, "formation_energy_ev_per_atom": -2.929, "static_dielectric_constant": 7.078, "refractive_index": 1.575, "tauc_gap_ev": 4.949, "bulk_modulus_gpa": 64.018, "shear_modulus_gpa": 38.381, "electronic_dielectric_constant": 2.441, "hse06_gap_between_levels_at_gamma_ev": 4.785, "failures": [], "structure_from_the_learned_potential": {"cubic_cell_side_angstrom": 10.792, "positions_angstrom": {"Al": [[3.525, 1.07, 5.712], [8.651, 1.396, 3.992], [8.892, 6.596, 9.076], [7.568, 9.497, 8.454], [0.914, 2.534, 10.15], [2.372, 8.961, 5.204], [7.156, 0.808, 1.61], [2.978, 6.492, 6.231], [8.923, 1.165, 9.738], [3.802, 2.036, 8.701], [5.438, 5.213, 1.884], [7.429, 8.807, 2.343], [2.06, 3.926, 4.571], [10.005, 3.782, 5.206], [10.035, 0.285, 1.477], [4.942, 8.165, 3.893], [5.542, 2.42, 3.78], [5.592, 5.324, 4.534], [8.475, 6.481, 4.323], [3.13, 8.372, 10.443], [5.113, 0.095, 10.509], [4.43, 3.682, 6.443], [8.02, 6.575, 1.105], [7.891, 9.241, 5.281], [9.594, 3.913, 8.422], [2.023, 9.258, 2.256], [3.282, 3.318, 1.65], [6.119, 8.132, 10.124], [1.305, 7.398, 8.1], [4.184, 0.271, 2.714]], "Na": [[6.527, 3.439, 10.291], [2.476, 6.467, 2.99], [3.922, 5.352, 9.546], [7.554, 4.061, 6.548], [6.139, 7.159, 6.961], [0.195, 3.422, 2.328], [1.628, 4.014, 7.619], [1.016, 0.902, 3.92], [10.703, 6.502, 5.95], [0.697, 5.961, 10.699], [2.023, 0.478, 0.298], [10.488, 8.849, 10.27], [10.193, 8.786, 3.493], [6.304, 0.915, 6.415], [2.465, 10.32, 8.127], [9.619, 0.943, 6.78]], "O": [[0.117, 3.97, 9.597], [4.185, 0.996, 7.317], [2.455, 0.204, 2.374], [2.51, 6.113, 7.934], [2.041, 1.84, 8.98], [1.915, 5.512, 5.26], [8.264, 5.042, 8.636], [5.07, 6.515, 3.203], [8.961, 10.371, 8.958], [4.233, 4.569, 0.833], [3.072, 2.849, 5.614], [4.49, 5.402, 5.946], [5.621, 10.766, 1.448], [0.607, 3.002, 4.549], [4.375, 2.104, 2.373], [4.009, 9.261, 2.996], [1.515, 8.522, 3.778], [1.849, 2.817, 0.771], [3.936, 7.938, 5.379], [3.629, 10.036, 10.371], [4.737, 0.821, 4.437], [2.283, 10.657, 5.61], [1.754, 8.475, 9.349], [8.418, 7.294, 2.69], [1.678, 7.998, 6.495], [4.572, 7.448, 9.938], [6.938, 5.271, 1.018], [2.548, 4.211, 2.96], [5.779, 3.069, 5.531], [9.625, 5.2, 4.24], [6.844, 7.986, 0.907], [9.877, 1.456, 2.732], [7.737, 1.525, 0.169], [9.32, 6.733, 10.79], [8.353, 10.233, 1.827], [2.384, 7.89, 1.152], [7.087, 9.539, 6.794], [10.267, 4.256, 6.856], [6.243, 9.839, 9.6], [8.783, 10.647, 4.815], [6.622, 8.892, 3.945], [8.897, 2.307, 8.45], [5.711, 4.134, 3.265], [0.319, 9.737, 1.549], [8.756, 2.563, 5.255], [7.084, 1.636, 3.163], [4.205, 3.651, 8.138], [4.89, 1.715, 10.002], [7.46, 7.735, 8.924], [8.981, 7.888, 5.239], [10.473, 1.203, 10.702], [7.04, 5.972, 5.178], [10.4, 7.049, 8.318]]}}, "structure_relaxed_by_dft": {"cubic_cell_side_angstrom": 10.809, "positions_angstrom": {"Al": [[3.531, 1.074, 5.716], [8.66, 1.411, 3.999], [8.908, 6.614, 9.087], [7.576, 9.516, 8.473], [0.909, 2.531, 10.163], [2.379, 8.971, 5.21], [7.163, 0.812, 1.615], [2.991, 6.497, 6.243], [8.929, 1.178, 9.754], [3.794, 2.032, 8.716], [5.451, 5.216, 1.894], [7.441, 8.823, 2.344], [2.067, 3.935, 4.566], [10.026, 3.791, 5.214], [10.045, 0.286, 1.482], [4.952, 8.179, 3.892], [5.554, 2.426, 3.79], [5.608, 5.335, 4.549], [8.495, 6.495, 4.331], [3.139, 8.383, 10.463], [5.117, 0.096, 10.53], [4.439, 3.685, 6.455], [8.034, 6.588, 1.108], [7.901, 9.257, 5.291], [9.611, 3.925, 8.434], [2.028, 9.278, 2.262], [3.287, 3.318, 1.649], [6.127, 8.149, 10.14], [1.308, 7.41, 8.112], [4.19, 0.275, 2.723]], "Na": [[6.502, 3.429, 10.341], [2.472, 6.48, 2.985], [3.939, 5.358, 9.555], [7.574, 4.06, 6.563], [6.162, 7.184, 6.969], [0.218, 3.404, 2.336], [1.63, 4.014, 7.626], [1.012, 0.89, 3.943], [10.736, 6.518, 5.946], [0.685, 5.968, 10.718], [2.021, 0.483, 0.299], [10.517, 8.861, 10.286], [10.205, 8.807, 3.487], [6.303, 0.901, 6.406], [2.504, 10.316, 8.13], [9.613, 0.945, 6.795]], "O": [[0.118, 3.971, 9.609], [4.193, 1.004, 7.324], [2.46, 0.209, 2.384], [2.506, 6.116, 7.941], [2.031, 1.826, 8.991], [1.934, 5.52, 5.259], [8.284, 5.061, 8.638], [5.087, 6.526, 3.209], [8.966, 10.4, 8.972], [4.252, 4.564, 0.838], [3.09, 2.857, 5.6], [4.507, 5.409, 5.964], [5.625, 10.788, 1.454], [0.615, 3.007, 4.566], [4.378, 2.111, 2.389], [4.02, 9.281, 3.001], [1.514, 8.54, 3.785], [1.861, 2.81, 0.759], [3.94, 7.938, 5.375], [3.633, 10.049, 10.398], [4.75, 0.824, 4.445], [2.299, 10.667, 5.618], [1.765, 8.479, 9.365], [8.43, 7.308, 2.697], [1.69, 8.012, 6.507], [4.578, 7.462, 9.949], [6.958, 5.272, 1.038], [2.533, 4.217, 2.945], [5.791, 3.07, 5.544], [9.647, 5.216, 4.254], [6.862, 8.003, 0.905], [9.89, 1.454, 2.742], [7.74, 1.526, 0.17], [9.333, 6.742, 10.804], [8.365, 10.252, 1.831], [2.392, 7.91, 1.159], [7.092, 9.537, 6.808], [10.288, 4.262, 6.867], [6.249, 9.859, 9.617], [8.772, 10.677, 4.826], [6.635, 8.899, 3.951], [8.912, 2.319, 8.462], [5.714, 4.143, 3.281], [0.322, 9.762, 1.554], [8.773, 2.575, 5.263], [7.094, 1.646, 3.166], [4.183, 3.648, 8.147], [4.878, 1.715, 10.024], [7.477, 7.755, 8.946], [8.999, 7.909, 5.239], [10.477, 1.212, 10.727], [7.058, 5.989, 5.187], [10.416, 7.071, 8.329]]}}, "run_times": ["melt and quench on the learned potential PET-MAD-S 1.6 (with VASP's single points, to correct its pressure), 6 runs (99 to 100 atoms): 2,953 to 6,864 s each on 4 vCPUs (AMD EPYC, Intel Xeon).", "r²SCAN+rVV10 relaxation in VASP, 6 runs (99 to 100 atoms): 349 to 703 s each on 16 vCPUs (AMD EPYC, Intel Xeon).", "r²SCAN response to a field in VASP, 4 runs (99 to 100 atoms): 494 to 1,934 s each on 16 vCPUs (AMD EPYC, Intel Xeon).", "r²SCAN+rVV10 force constants in VASP, 4 runs (99 to 100 atoms): 808 to 1,168 s each on 16 vCPUs (AMD EPYC, Intel Xeon).", "r²SCAN+rVV10 elastic constants in VASP, 6 runs (99 to 100 atoms): 1,316 to 2,178 s each on 16 vCPUs (AMD EPYC, Intel Xeon).", "HSE06 levels in VASP, 4 runs (99 to 100 atoms): 117 to 137 s each on 16 vCPUs (AMD EPYC, Intel Xeon).", "r²SCAN optical spectrum in VASP, 4 runs (99 to 100 atoms): 408 to 636 s each on 16 vCPUs (AMD EPYC, Intel Xeon)."]}